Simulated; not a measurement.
{"formula": "CaNiP2O7", "space_group": "P-1", "property": "magnetic ordering temperature, exchange couplings and magnons", "method": {"name": "r²SCAN+U (U = 2.4 eV on Ni) fit to collinear orders' energies, with a classical Monte Carlo", "program": "The DFT code and UppASD 6.0.2", "known_error": "On oxides and fluorides with a U it was mostly too low, and came within a quarter of the measured ordering temperature for 7 of 9 in our first test but only 1 of 11 in a second, where it gave 0.1 to 2 times the measured one, and it was far too high for a ferromagnetic iodide."}, "notes": ["The couplings are from the energies of collinear orders, with the relaxed crystal held. 16 runs were made, in cells of up to 44 atoms. The k-meshes have 24 to 48 points.", "The magnons are from linear spin-wave theory without anisotropy.", "The Curie–Weiss temperature is much rougher than an ordering temperature, and can have the wrong sign where couplings compete.", "A coupling's neighbours are the number of such pairs that an atom of its first site has, on average.", "With the same couplings, quantum spins S would have mean-field and Curie–Weiss temperatures (S + 1)/S times as large as these classical ones.", "With a U the couplings and magnons may still be too strong. Classical spins order too low, which can hide that in the temperature.", "The remaining notes are on the crystal's structure and ground state.", "In our tests on oxides of divalent Mn or Ni, the gap in r²SCAN with a U was mostly too narrow, by up to 1.8 eV.", "r²SCAN+U can choose the wrong magnetic order, or give one to a crystal that really has none."], "values": {"neel_temperature_K": 6.4, "mean_field_temperature_K": 9.3, "curie_weiss_temperature_K": -3.5, "model_keeps_the_order": true, "magnon_bandwidth_meV": 3.1, "fastest_magnon_speed_km_per_s": 1.0, "slowest_magnon_speed_km_per_s": 0.59, "mean_spins_with_what_they_induce_μB": {"Ni": 2.0}, "chief_couplings": [{"pair": "Ni–Ni", "distance_Å": 3.29, "neighbours": 1, "spins": "parallel", "J_meV": 0.66}, {"pair": "Ni–Ni", "distance_Å": 4.86, "neighbours": 1, "spins": "parallel", "J_meV": 0.08}, {"pair": "Ni–Ni", "distance_Å": 5.18, "neighbours": 1, "spins": "opposed", "J_meV": -0.38}, {"pair": "Ni–Ni", "distance_Å": 5.21, "neighbours": 1, "spins": "opposed", "J_meV": -0.55}, {"pair": "Ni–Ni", "distance_Å": 6.04, "neighbours": 1, "spins": "opposed", "J_meV": -0.01}, {"pair": "Ni–Ni", "distance_Å": 6.4, "neighbours": 2, "spins": "opposed", "J_meV": -0.13}, {"pair": "Ni–Ni", "distance_Å": 6.51, "neighbours": 2, "spins": "opposed", "J_meV": -0.22}]}, "structure": {"cell": {"a": 6.399, "b": 6.511, "c": 6.576, "alpha": 66.28, "beta": 87.59, "gamma": 82.68}, "sites": [["Ca", "2i", 0.1356, 0.234, 0.3148], ["Ni", "2i", 0.3533, 0.4004, 0.7215], ["P", "2i", 0.1412, 0.7315, 0.2483], ["P", "2i", 0.3738, 0.8605, 0.8285], ["O", "2i", 0.0303, 0.3925, 0.7902], ["O", "2i", 0.0643, 0.8832, 0.3635], ["O", "2i", 0.2227, 0.8952, 0.0176], ["O", "2i", 0.2715, 0.7057, 0.7534], ["O", "2i", 0.3277, 0.5511, 0.3658], ["O", "2i", 0.3778, 0.1012, 0.6561], ["O", "2i", 0.4113, 0.2462, 0.0608]], "relaxed_in": "r²SCAN+U (U = 2.4 eV on Ni)", "starting_structure": "a measured one from the Crystallography Open Database"}, "ground_state": {"method": "r²SCAN+U", "program": "dft", "energy_above_hull_meV_per_atom": 5, "magnetic_order": "antiferromagnetic"}, "notes_on_the_results": {"notes": ["They are fitted to E = −Σ J e·e over pairs of unit vectors, so a positive J favours parallel spins. There are 7 couplings, out to 6.5 Å, which take in those of longer bonds. The fit misses the energies by 0.01 meV per spin, where those energies span 2.0 meV per spin.", "All of one atom's couplings add up to: Ni +2.39 meV. In such a sum each counts as positive where it favours this order. In the model, parallel spins lie 1.7 meV per spin above this order, with the structure held.", "In the model this order is stable against every small turn, so no spiral, canting or other order lies lower."]}, "run_times": {"this_property": ["r²SCAN+U single point, 16 runs (spin-polarised): from 17 s to 71 s (both of those: 44 atoms, 24 k-points) on 16 vCPUs, summing to 8.8 min.", "UppASD, classical Heisenberg Monte Carlo temperature scan with the model's ground state and spin waves (4 spins and 18 couplings per cell, supercells of some thousands of spins): 25 s on 16 vCPUs (AMD EPYC).", "Together these used 2.5 vCPU-hours."]}}